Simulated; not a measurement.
{"formula": "YMn3Si2", "space_group": "P6/mmm", "property": "magnetocrystalline anisotropy and orbital moments", "method": {"name": "r²SCAN with spin–orbit coupling, in the projected form, by second variation, summed by tetrahedra, without the spins' canting", "program": "dft", "known_error": "On 20 ferromagnetic metals in our tests, given their measured structures and orders, it had the measured easy direction for 16 and the anisotropy constant within a factor of two for 10, but another order can reverse its sign. r²SCAN has no unique form for spins that can tilt. On 60 random magnets with small cells, in the DFT code but with smearing, older PAW data and coarser k-meshes, the spin–orbit part in its multicollinear form, which we trust less, differed from the projected form's by a median of 21%, and had the other sign for 6."}, "notes": ["The anisotropy is for 0 K, and includes the dipolar energy. We haven't tested the orbital moments against measurements.", "The remaining notes are on the crystal's structure and ground state.", "r²SCAN can give a metal moments that are too large, or that the real one lacks, and can choose the wrong order.", "r²SCAN's large moments on Mn made several metals' volumes over 5% too large in our tests."], "caution": "The crystal's structure or ground state is in some doubt; see the notes after the results.", "structure": {"cell": {"a": 5.378, "c": 3.792}, "sites": [["Y", "1a", 0, 0, 0], ["Mn", "3g", 0.5, 0, 0.5], ["Si", "2c", "1/3", "2/3", 0]], "relaxed_in": "r²SCAN", "starting_structure": "a calculated one from the Alexandria database"}, "values": {"anisotropy_constant_MJ_per_m3": 0.19, "anisotropy_energy_meV_per_magnetic_atom": 0.038, "easy_axis": "c", "hard_axis": "b", "direction_is_clear_of_the_k_point_error": true, "orbital_moments_μB": {"spins along c": {"Y": -0.001, "Mn": 0.012}, "spins along [210]": {"Y": -0.003, "Mn": 0.013}}}, "ground_state": {"method": "r²SCAN", "program": "dft", "energy_above_hull_meV_per_atom": 64, "magnetic_order": "antiferromagnetic"}, "notes_on_the_results": {"notes": ["In the calculated order, spins are opposed in 2/3 of the Mn–Mn pairs at 2.69 Å and in none at 3.79 Å. The real crystal's pattern can be another.", "Spin–orbit coupling is added to the collinear state by second variation. In r²SCAN the spin moments within atomic spheres are Y ±0.07; Mn ±3.09 and ±2.86; Si ±0.04 μB.", "The easiest direction is c. Spins along [210] cost 0.0377 meV per magnetic atom more, and along b, the hardest, 0.0805. The barrier between the first two is K = 0.191 MJ/m³, to within about 0.019 from the k-points and how they are summed. The order has less symmetry than the crystal, and this is for the domain whose spins are reversed by the shortest step along [110] and kept by that along b.", "In meV per magnetic atom, the energy along [210] less that along c is made of +0.0046 from spin–orbit coupling in second variation with smearing, +0.0076 from removing the smearing and +0.0255 from the dipolar fields between the atoms (without a sample's shape). Half the change in each element's spin–orbit energy is Y −0.0025, Mn +0.0093, Si −0.0035. That splits what two elements cause together equally between them, and would add up to the first part if second order were exact. The shares leave out what removing the smearing adds, so they are at best a rough guide to which element causes the anisotropy.", "Orbital moments are means over a site's atoms, projected on orthogonalised (Löwdin) atomic orbitals, in second variation, and positive where parallel to the atom's spin.", "The dipolar part is summed over the spin density of the run without spin–orbit coupling. It leaves out each atom's field on itself, taking an atom to be all the points that lie nearest to it. With touching spheres as the atoms, it would be +0.0254 meV per magnetic atom, in place of +0.0255.", "In its projected form, r²SCAN sees the spin density only along the direction that is being tested, so a tilt of the spins away from that direction has no exchange field. Symmetry lets the spins cant when they lie along some of these directions. The projected form leaves out the energy of that canting, which can exceed the whole anisotropy, and reverse its sign.", "The finest k-mesh has 1,536 points. The directions' energies are summed on it by tetrahedra, which have no smearing but converge more slowly with the k-mesh. The density, the spin and orbital moments and the elements' shares have a Gaussian smearing of 0.1 eV. The PAW data and the cutoff, of 528 eV, are the defaults of the DFT code.", "The remaining notes are on the crystal's structure and ground state.", "A non-collinear magnetic order, of which none was calculated, is likely to be lower.", "In its magnetic order, a distortion strains the crystal by up to 0.8% and shifts atoms by up to 0.07 Å, which is averaged out in the structure that is given."]}, "run_times": {"this_property": ["r²SCAN single point (12 atoms, 192 k-points, spin-polarised): 29 s on 4 vCPUs (Intel Xeon).", "NumPy and SciPy, dipolar sum over the spin density: 6 s on 4 vCPUs (Intel Xeon).", "r²SCAN single point with force-theorem magnetic anisotropy, continued from the converged state (12 atoms, 192 k-points, 1,536-point k-mesh for the non-self-consistent bands, spin-polarised): 7.1 min on 4 vCPUs (Intel Xeon).", "Together these used 31 vCPU-minutes."]}}